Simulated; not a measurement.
{"formula": "TiPdAuAl", "space_group": "F-43m", "property": "orbital make-up of the electronic states", "method": {"name": "r²SCAN, with Löwdin's projections of the states", "program": "our DFT code", "known_error": "In our tests on 61 crystals, our DFT code and VASP agreed within 0.05 eV on a centre and 1 point on a share nine times in ten, but another choice of orbitals often changes a share by 10 to 60% of itself, and typically moves a centre by 0.1 eV, or by 0.3 for an early metal's d and 0.7 for a metal's p."}, "notes": ["Our DFT code projects the states on free atoms' orbitals, made orthogonal by Löwdin's method, and our own script averages over energy, so counts and shares are approximate.", "A shell's centre is the mean energy of the middle 80% of its filled states, over all its element's atoms, and its marks are the means around their 10% and 90% points. Its count includes its share of the bonds, so a formally empty shell has one too.", "Energies are from the Fermi level, and states are counted down to −12 eV, or −17 for Ti 3d and Al 3p. A shell may have gaps between its marks, so its centre is a mean and needn't be a level. Weight in a distant band can pull a mark far out, and the centre too.", "Densities of states are of both spins, and are converged to about 5%, except beside narrow peaks and in dips. Those at the Fermi level are averaged over about 0.1 eV, so beside a steep edge they take in its tail.", "The rest of the states lies in shells that aren't named, such as most elements' outer s, or in no orbital, as between the atoms. Most metals' empty p shells aren't projected on, so their neighbours' counts and shares take in part of that weight.", "These states are calculated without spin–orbit coupling, which would split Au 5d."], "values": {"filled_shells": {"Ti 3d": {"electrons_per_atom": 2.8, "centre_eV": -2.21, "lower_mark_eV": -6.1, "upper_mark_eV": -0.2}, "Pd 4d": {"electrons_per_atom": 9.3, "centre_eV": -3.62, "lower_mark_eV": -5.4, "upper_mark_eV": -2.0}, "Au 5d": {"electrons_per_atom": 9.5, "centre_eV": -5.73, "lower_mark_eV": -6.6, "upper_mark_eV": -3.6}, "Al 3p": {"electrons_per_atom": 2.6, "centre_eV": -3.68, "lower_mark_eV": -6.9, "upper_mark_eV": -0.6}}, "states_at_the_fermi_level_per_eV_per_atom": 0.56, "mean_states_per_eV_per_atom_in_ranges_from_the_fermi_level": {"−1.5 to 0 eV": 0.59, "−0.3 to 0 eV": 0.7, "0 to 0.3 eV": 0.43, "0 to 1.5 eV": 0.95}, "shares_at_the_fermi_level_percent": {"Ti 3d": 59, "Al 3p": 14, "Pd 4d": 11, "Au 5d": 7, "the rest": 8}, "states_at_the_fermi_level_per_eV_per_atom_of_its_element": {"Ti 3d": 1.32, "Pd 4d": 0.25, "Au 5d": 0.15, "Al 3p": 0.31}}, "structure": {"cell": {"a": 6.31}, "sites": [["Ti", "4a", 0, 0, 0], ["Pd", "4c", 0.25, 0.25, 0.25], ["Au", "4d", 0.75, 0.75, 0.75], ["Al", "4b", 0.5, 0.5, 0.5]], "relaxed_in": "r²SCAN", "starting_structure": "a calculated one from the Alexandria database"}, "ground_state": {"method": "r²SCAN", "program": "our DFT code", "energy_above_hull_meV_per_atom": 78, "magnetic_order": "none"}, "notes_on_the_results": {"notes": ["Within 1.5 eV of the Fermi level the density of states, per eV and atom and averaged over about 0.1 eV, is highest (1.82) at +1.00 eV. It stays above half of that from +0.68 to +1.38 eV. Within 1.5 eV of the Fermi level it is lowest (0.39) at +0.25 eV."]}, "run_times": {"this_property": ["Our DFT code, r²SCAN single point with density of states (4 atoms, 10×10×10 k-mesh, 18×18×18 k-mesh for the density of states): 24 s on 4 vCPUs (Intel Xeon)."]}}